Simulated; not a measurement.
{"formula": "Hg2GeS4", "space_group": "I-42m", "property": "orbital make-up of the electronic states", "method": {"name": "r²SCAN+rVV10, with Löwdin's projections of the states", "program": "our DFT code", "known_error": "In our tests on 61 crystals, our DFT code and VASP agreed within 0.05 eV on a centre and 1 point on a share nine times in ten, but another choice of orbitals often changes a share by 10 to 60% of itself, and typically moves a centre by 0.1 eV, or by 0.3 for an early metal's d and 0.7 for a metal's p."}, "notes": ["Our DFT code projects the states on free atoms' orbitals, made orthogonal by Löwdin's method, and our own script averages over energy, so counts and shares are approximate.", "A shell's centre is the mean energy of the middle 80% of its filled states, over all its element's atoms, and its marks are the means around their 10% and 90% points. Its count includes its share of the bonds, so a formally empty shell has one too.", "Energies are from the valence-band top, and states are counted down to −17 eV. A shell may have gaps between its marks, so its centre is a mean and needn't be a level. Weight in a distant band can pull a mark far out, and the centre too.", "The shares of the highest filled and the lowest empty state are means over any states that are degenerate with them. Those within 0.3 eV can differ, since a flatter band nearby can outweigh that state.", "These states are calculated without spin–orbit coupling, which would split Hg 5d.", "The remaining notes are on the crystal's structure and ground state.", "The gap in r²SCAN+rVV10 is typically 20 to 30% too narrow, by our tests."], "caution": "Some of these results are doubtful; see the notes after them.", "structure": {"cell": {"a": 5.846, "c": 10.124}, "sites": [["Hg", "4d", 0, 0.5, 0.25], ["Ge", "2a", 0, 0, 0], ["S", "8i", 0.2377, 0.2377, 0.1028]], "relaxed_in": "r²SCAN+rVV10", "starting_structure": "a calculated one, made by putting other elements into a structure from the Materials Project or the Crystallography Open Database and relaxing it with the learned potential PET-OMat"}, "values": {"filled_shells": {"Hg 5d": {"electrons_per_atom": 9.9, "centre_eV": -6.09, "lower_mark_eV": -6.6, "upper_mark_eV": -4.3}, "Ge 4s": {"electrons_per_atom": 1.2, "centre_eV": -10.16, "lower_mark_eV": -14.0, "upper_mark_eV": -5.9}, "Ge 4p": {"electrons_per_atom": 2.2, "centre_eV": null, "lower_mark_eV": null, "upper_mark_eV": -2.4}, "S 3p": {"electrons_per_atom": 4.8, "centre_eV": -2.31, "lower_mark_eV": -6.2, "upper_mark_eV": -0.4}}, "shares_within_0.3_eV_of_the_valence_band_top_percent": {"S 3p": 88, "Hg 5d": 8, "the rest": 3}, "shares_within_0.3_eV_of_the_conduction_band_bottom_percent": {"S 3p": 29, "Ge 4s": 6, "Hg 5d": 1, "the rest": 64}, "shares_of_the_highest_filled_state_percent": {"S 3p": 87, "Hg 5d": 10, "the rest": 2}, "shares_of_the_lowest_empty_state_percent": {"S 3p": 25, "Ge 4s": 6, "the rest": 69}}, "ground_state": {"method": "r²SCAN+rVV10", "program": "our DFT code", "energy_above_hull_meV_per_atom": 15, "magnetic_order": "none"}, "notes_on_the_results": {"notes": ["Part of Ge 4p lies far down, among the s bands, which pull its lower mark down to −12.7 eV, and can pull its centre too, which comes out at −6.34 eV, so neither is given as a value.", "The rest of the states lies in shells that aren't named, such as most elements' outer s, or in no orbital, as between the atoms. At the conduction-band bottom it is so large that the named shells are a poor description. Most metals' empty p shells aren't projected on, so their neighbours' counts and shares take in part of that weight.", "The remaining notes are on the crystal's structure and ground state.", "Another structure of this formula, one built by analogy with a form of Hg₂GeSe₄, in space group I-4, lies 10 meV per atom below the crystal."]}, "run_times": {"this_property": ["Our DFT code, r²SCAN+rVV10 single point with density of states (7 atoms, 5×5×5 k-mesh, 11×11×11 k-mesh for the density of states): 27 s on 16 vCPUs (Intel Xeon)."]}}